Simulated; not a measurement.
{"formula": "Ba2Ag2CuZnF14", "space_group": "C2/c", "property": "effective masses", "method": {"name": "r²SCAN without spin–orbit coupling or phonons, as the bare bands' conductivity masses, averaged over each edge's carriers at 300 K", "program": "The DFT code and BoltzTraP2 26.3.1"}, "notes": ["A carrier's mass is the harmonic mean over directions.", "The distance to the next band is the least at one k-point, among the states within 0.1 eV of the edge.", "The masses are averaged over magnetic domains.", "The moments are held in their order, which a real crystal may have lost at 300 K. Another order, even of nearly the same energy, can halve or double a heavy mass.", "Values are capped at 50 mₑ. A heavier mass is only rough, and the interpolation's noise can make it far too light.", "The remaining notes are on the crystal's structure and ground state.", "r²SCAN can choose the wrong magnetic order, or give one to a crystal that really has none."], "caution": "Some of these results are doubtful; see the notes after them.", "structure": {"cell": {"a": 13.837, "b": 5.232, "c": 15.014, "beta": 89.96}, "sites": [["Ag", "8f", 0.1125, 0.4803, 0.373], ["Ba", "8f", 0.1894, 0.4314, 0.1208], ["Cu", "4a", 0, 0, 0], ["Zn", "4e", 0, 0.945, 0.25], ["F", "8f", 0.019, 0.3685, 0.6692], ["F", "8f", 0.0411, 0.0931, 0.1156], ["F", "8f", 0.0725, 0.3066, 0.497], ["F", "8f", 0.1121, 0.1678, 0.2769], ["F", "8f", 0.1181, 0.1804, 0.9569], ["F", "8f", 0.1797, 0.3115, 0.7727], ["F", "8f", 0.2494, 0.0829, 0.5804]], "relaxed_in": "r²SCAN", "starting_structure": "a calculated one from the Materials Project"}, "values": {"electron_mass_mₑ": "over 50", "electron_masses_by_direction_mₑ": {"along b": 41, "at 3° from the normal to the bc plane": 45, "at 3° from c": "over 50"}, "electron_density_of_states_mass_mₑ": 13, "effective_density_of_conduction_states_at_300_K_per_cm3": 1.2e+21, "distance_to_the_next_conduction_band_of_its_spin_eV": 0.0, "hole_mass_mₑ": 41, "hole_masses_by_direction_mₑ": {"at 4° from the normal to the bc plane": 32, "along b": 37, "at 4° from c": "over 50"}, "hole_density_of_states_mass_mₑ": 9.9, "effective_density_of_valence_states_at_300_K_per_cm3": 7.8e+20, "distance_to_the_next_valence_band_of_its_spin_eV": 0.0}, "ground_state": {"method": "r²SCAN", "program": "dft", "energy_above_hull_meV_per_atom": 57, "magnetic_order": "antiferromagnetic"}, "notes_on_the_results": {"notes": ["Electrons: 41.2 mₑ along b, 45.4 at 3° from the normal to the bc plane and 150 at 3° from c, with a harmonic mean of 56. Their density-of-states mass, with all bands and valleys, is 13.3 mₑ. At the edge's own wavevector, the next band of its spin lies 0.03 eV higher. Among the states within 0.1 eV of the edge, that vertical distance falls to zero.", "Holes: 32.0 mₑ at 4° from the normal to the bc plane, 36.6 along b and 66 at 4° from c, with a harmonic mean of 40.8. Their density-of-states mass, with all bands and valleys, is 9.92 mₑ. At the edge's own wavevector, the next band of its spin lies 0.05 eV lower. Among the states within 0.1 eV of the edge, that vertical distance falls to zero.", "The gap of these bands, 0.16 eV, is well under HSE06's, 0.50, but HSE06 can overstate the gaps of such compounds, so either may be the nearer.", "The real crystal may be a metal, without these band edges.", "The magnetic cell is twice as large as the crystal's primitive cell. That folds the bands, so the next band can be the same one, brought from another wavevector.", "The interpolation failed our checks on a uniform k-mesh of 64 points, so these masses are from one of 140, with any finer points near the band edges.", "The remaining notes are on the crystal's structure and ground state.", "The crystal's relaxation moved far from the starting structure.", "Without a U, the gap in r²SCAN of a compound with moments on an open d shell can be several times too narrow."], "on_the_method": {"known_error": "We have no test on magnets or on bands as narrow as its electrons' and holes', whose masses depend strongly on the functional, and whose real carriers often hop as small polarons."}}, "run_times": {"this_property": ["r²SCAN single point with band energies, 17 runs (80 atoms, 96 k-points, spin-polarised): from 6.3 min to 25 min (both of those: bands at 108 k-points) on 16 vCPUs, summing to 3.0 h.", "BoltzTraP2, band interpolation and Boltzmann transport, 2 runs (80 atoms, 12 bands): 4 s (50 irreducible k-points) and 5 s (319 irreducible k-points) on 4 vCPUs (AMD EPYC).", "Together these used 48 vCPU-hours."]}}